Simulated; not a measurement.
{"material": "amorphous Ge₂₆S₅₈Te₁₆", "nominal_atomic_percent": {"Ge": 26.0, "S": 58.0, "Te": 16.0}, "how_its_cells_were_made": "A learned potential (a NEP) cooled 6 melts of about 100 atoms (starting temperature 1200 K) at 0.7 K/ps, under 0.3 GPa, and another, PET-MAD, annealed them. VASP, in r²SCAN+rVV10 without spin, then relaxed each glass's atoms and volume at 0 K. The melts were cooled under a load, which was chosen to bring six trial glasses near their measured densities. So fast a quench leaves more disorder than a real glass has, and the composition may really crystallise or unmix.", "cell": "Number 4 of 6. One cell's values scatter about the glass's.", "atoms_in_the_cell": {"Ge": 26, "S": 58, "Te": 16}, "structure": {"method": "A learned potential's quench, last relaxed in r²SCAN+rVV10 by our DFT code.", "cubic_cell_side_angstrom": 14.39, "positions_angstrom": {"Ge": [[11.23, 5.34, 7.65], [2.96, 3.82, 12.68], [0.36, 1.23, 12.92], [2.03, 9.55, 5.19], [10.99, 8.01, 9.59], [8.87, 1.85, 0.2], [12.72, 8.11, 3.47], [14.11, 12.58, 11.65], [1.99, 10.08, 10.6], [5.43, 4.95, 10.53], [6.12, 0.48, 6.75], [2.38, 6.44, 10.57], [6.31, 13.58, 10.02], [4.64, 11.1, 11.31], [12.47, 14.21, 9.02], [9.46, 13.66, 1.37], [8.14, 5.49, 9.35], [12.97, 5.05, 1.86], [6.69, 13.34, 3.5], [10.44, 8.68, 6.22], [9.14, 0.28, 8.66], [4.27, 1.34, 3.9], [0.22, 11.01, 2.83], [12.95, 13.03, 0.49], [3.57, 12.07, 3.42], [1.26, 6.3, 3.74]], "S": [[3.04, 2.95, 2.95], [1.34, 5.22, 12.11], [13.25, 0.81, 0.13], [11.98, 12.84, 7.38], [9.55, 4.09, 8.44], [7.49, 4.88, 11.41], [8.77, 7.65, 9.48], [2.23, 11.16, 1.88], [10.84, 12.35, 0.21], [3.8, 10.87, 5.3], [13.86, 6.9, 4.96], [13.9, 11.47, 13.59], [0.15, 11.19, 9.99], [13.74, 9.22, 1.82], [1.43, 13.97, 11.92], [4.48, 6.94, 11.02], [5.48, 11.9, 2.31], [11.47, 6.65, 2.3], [12.66, 3.87, 6.8], [0.16, 0.45, 8.55], [13.17, 3.27, 3.24], [8.77, 12.6, 3.2], [10.99, 1.48, 9.01], [4.94, 13.28, 11.74], [0.21, 10.8, 5.03], [7.97, 0.55, 10.55], [6.13, 5.07, 8.4], [13.46, 12.89, 2.66], [12.14, 13.41, 11.12], [1.67, 8.69, 7.2], [3.72, 10.59, 9.32], [10.24, 6.49, 5.99], [8.47, 9.74, 6.09], [2.17, 5.38, 8.59], [13.46, 2.41, 11.52], [11.43, 9.33, 11.34], [2.57, 8.11, 3.57], [11.31, 9.57, 4.35], [2.05, 2.27, 13.97], [4.91, 0.1, 8.55], [4.74, 4.52, 13.81], [10.19, 1.3, 1.94], [0.7, 5.78, 1.65], [6.97, 11.61, 9.2], [11.69, 9.36, 7.94], [4.15, 3.15, 10.87], [2.74, 14.11, 3.76], [6.23, 1.03, 2.87], [12.27, 6.21, 9.42], [2.92, 10.47, 12.59], [6.19, 12.93, 5.64], [7.45, 3.48, 0.67], [8.13, 1.39, 6.95], [12.83, 4.5, 14.07], [10.08, 2.33, 12.78], [7.88, 14.24, 14.3], [0.95, 8.12, 10.5], [4.73, 2.04, 5.96]], "Te": [[11.46, 3.04, 4.87], [9.78, 12.19, 8.27], [0.44, 2.62, 9.61], [6.77, 8.17, 6.68], [3.31, 6.91, 7.14], [10.57, 4.64, 13.22], [11.15, 8.13, 13.44], [7.37, 4.5, 4.46], [8.83, 4.79, 2.16], [9.07, 9.28, 0.34], [2.77, 4.52, 4.91], [6.12, 6.96, 4.35], [6.92, 7.91, 13.53], [4.7, 8.26, 0.68], [7.02, 10.11, 11.3], [4.38, 5.63, 1.52]]}}, "density": {"method": "The volume that VASP's r²SCAN+rVV10 gave after the learned potential's quench.", "known_error": "It was about 4% under the measured density in 32 chalcogenide glasses and films.", "g_per_cm3": 3.23}, "thermal_conductivity": {"method": "Calculated by the harmonic theory of Allen and Feldman, in r²SCAN+rVV10 without spin, by our plane-wave PAW DFT code. That relaxed the cell's atoms again at its volume, to 0.003 eV/Å, and found its force constants by perturbation theory, at 300 eV and Γ. They were interpolated to 4×4×4 wavevectors, with the long-ranged forces of the Born charges. A mode's diffusivity sums its couplings to the others by the heat flux, and we gave that sum's delta function a Gaussian's standard deviation of 0.53 meV, which is four spacings of the lower half of the modes. The modes have Bose–Einstein statistics, and the structure is frozen at every temperature. Anharmonicity, the long free paths of sound waves, any electrons' heat and a film's interfaces are left out.", "known_error": "It usually reads low, and it failed its check on changes. For about 35 chalcogenide glasses and films at room temperature, it gave a median of about 0.75 of the measured value, and 0.6 to 1.15 for eight in ten. Most bulk selenides read about 0.7, as did Ge₂Sb₂Te₅, the best-measured film, while one laboratory's films and two Te-rich glasses mostly read high. It followed the changes among bulk Ge–Ga–Se glasses, but among like tellurides it did worse than assuming none. Other temperatures are unchecked, and many such glasses soften or crystallise below 600 K.", "at_300_k_w_per_m_k": 0.164, "along_x_y_and_z_at_300_k_w_per_m_k": [0.184, 0.172, 0.136], "by_temperature_w_per_m_k": {"100 K": 0.13, "150 K": 0.145, "200 K": 0.155, "250 K": 0.16, "300 K": 0.164, "400 K": 0.168, "500 K": 0.17, "600 K": 0.171}}, "dielectric_response": {"method": "Perturbation theory in r²SCAN+rVV10 by our DFT code, on one shifted k-point, with the ions' part from the harmonic modes at Γ. One soft mode can dominate that part in a cell.", "known_error": "These weren't checked against measurements, and defect levels in a quenched cell's gap can inflate them. In 99 chalcogenide cells the electronic constant was a median 6% above that of a method in VASP, and the static one 9%.", "electronic_dielectric_constant": 5.33, "static_dielectric_constant": 7.41, "mean_born_charges_e": {"Ge": 2.65, "S": -1.35, "Te": 0.6}}, "run_times": ["r²SCAN+rVV10 relaxation, perturbation theory with a field and Allen–Feldman sums in our DFT code (100 atoms): 736 s on 16 vCPUs (AMD EPYC)."]}